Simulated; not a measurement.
{"property": "core-level binding energies and their shifts (XPS)", "surface": "β-Si₃N₄(0001) with 6.0 NH₂ and 6.0 NH per nm²", "species": "What this step leaves on the surface.", "step": "Co-reactant's ligand exchange, on β-Si₃N₄(0001) with 6.0 NH₂ and 6.0 NH per nm²: first InMe₃ binds at N–H and loses Me as CH₄; and in this step NH₃ replaces the grafted group's Me with NH₂, releasing CH₄", "equation": "N–InMe₂* + NH₃ → N–InMe(NH₂)* + CH₄", "notation": "A star marks what is bound to the surface. The atoms before a grafted atom count the surface's hydrogens that its ligands have taken, and it may be bonded to more. Me is methyl.", "molecules": ["InMe₃, trimethylindium (TMIn)", "NH₃, ammonia", "CH₄, methane"], "structure_from": "r²SCAN+rVV10 in our DFT code relaxed it, after a search with a learned potential. In that functional the step's energy is -0.70 eV, where a negative one is downhill. That doesn't show that the step occurs, and the product may have lower forms.", "series": ["Core levels after a step on several surfaces: first InMe₃ binds at X–H and loses Me as CH₄; and in this step NH₃ replaces the grafted group's Me with NH₂, releasing CH₄, changing the surface", "Core levels after a step on β-Si₃N₄(0001) with 6.0 NH₂ and 6.0 NH per nm²: first MMe₃ binds at N–H and loses Me as CH₄; and in this step NH₃ replaces the grafted group's Me with NH₂, releasing CH₄, changing the central atom M", "Core levels after a step on β-Si₃N₄(0001) with 6.0 NH₂ and 6.0 NH per nm²: first InMe₃ binds at N–H and loses Me as CH₄; and in this step HY replaces the grafted group's Me with Y, releasing CH₄, changing the molecule HY", "Core levels after a step on β-Si₃N₄(0001) with 6.0 NH₂ and 6.0 NH per nm²: NH₃ replaces one Me of grafted InMe₃ after another, changing the number of ligands already replaced"], "slab": "The slab was cut from the bulk crystal, with five atomic planes. Its lowest layers are held at the bulk's places, and their cut bonds are capped with H. Its top was annealed with the learned potential PET-MAD-S 1.6, and r²SCAN+rVV10 then chose among several forms. Here its cell has 45 Si, 70 N, 49 H, In and C in all, on 1.50 nm², which makes 0.67 of the added species per nm². The crystal's own narrow channels run straight through the slab, to its held back.", "definition": "A binding energy is the energy that takes one electron out of that atom's core shell, with the other electrons relaxed and the nuclei held, as in the main line of an X-ray photoelectron spectrum (XPS). It counts from the clean face's vacuum level, with the substrate's own lines held where they are on the clean face, as spectra are aligned in practice. A measured spectrum counts from the sample's Fermi level, and so lies several eV lower, so it's the distances between the lines here, the substrate's included, that compare with one. A shift is this line less the other, so that a positive one is a higher binding energy. Its initial-state part is the change in the depth of the shell's Kohn–Sham level without a hole, and its final-state part is the rest, which is negative where the hole is better screened. Satellites, multiplets and vibrations are left out.", "method": "Plane-wave PAW DFT in VASP 6.6.1, in r²SCAN, HSE06 and PBEsol, all on that one structure, with a cutoff of 450 eV, real-space projectors, Gaussian smearing of 0.05 eV, the Γ point, and the Coulomb kernel cut off across the vacuum. The PAW files are Si_GW, N_GW, H, In_d and C. Each energy is the difference of two self-consistent total energies, with and without the hole (ΔSCF). The hole is spherical and has no spin, and the rest of the core is frozen. The runs have no spin. The electron leaves the slab. Our own classical correction turns the thin slab, with a hole in every cell, into a thick solid with one hole. It treats the hole as a charge in a layered dielectric (after Komsa and Pasquarello, Phys. Rev. Lett. 110, 095505, 2013), whose permittivity is the slab's own answer to a field in r²SCAN. With a hole the bands' fillings are held, with few or no empty bands, so VASP's warnings of too few bands and of their order are expected. The energy is minimised until a step gains under 3 meV, or for at most 16 steps (twice, if those still gain over 30), in PBEsol from the ground state's orbitals, and then in each other functional from the last one's. That aims at the state which grows out of the ground state, though where the hole pulls an empty level down, electrons can drift into it. Charges are Bader's, from critic2, and count the hole's own. They're only a rough guide to a shift, since a hole makes its atom's basin swell, and the border between two atoms of one element moves easily. So a species' gain of Bader electrons overstates what the hole draws from the slab, most of all where its atom is bonded to the surface. A bond here is a distance within about 0.4 Å of the sum of two covalent radii.", "scale": "The calculation gives only differences, so each functional is made to match one measured line of each element, which no shift depends on: In 3d5/2 at 443.9 eV from the Fermi level in indium (as given by the X-Ray Data Booklet), with HSE06 made to match r²SCAN on InMe3 gas instead; N 1s at 405.52 eV in NH3 gas (as given by Jana and Herbert, 2023); C 1s at 290.84 eV in CH4 gas (as given by Wang and Chong, 2025); Si 2p3/2 at 107.1 eV in SiH4 gas (our estimate from the 107.3 eV that Ozaki et al., 2016 give for Si 2p, which we take for the doublet's centre). ", "known_errors": "Our lab check was on OH, water and small molecules on oxides, half of them on TiO₂. r²SCAN missed 14 measured shifts between two lines of one element in one sample by 0.30 eV on average, or 11% of their mean size (HSE06 by 0.31 eV and PBEsol by 0.29 eV), and by 1.1 at most, and had the right sign in 14 of the 14 of 0.2 eV or more. It missed 4 distances between lines of unlike elements by 0.34 eV on average, or 0.16% (HSE06 by 0.26 eV and PBEsol by 0.53 eV), and by 0.5 at most. That met our own marks. It had no case like this one, with such a species on this sort of substrate, so these values' errors may be larger. The scale of In is set in a metallic crystal, and carries over to other materials less well. On such scales r²SCAN's binding energies of gases were off from measurements by -0.1 to +0.1 eV for Sn, -1.2 to -0.3 eV for Ti, -1.1 to -0.3 eV for Cr, +0.3 to +0.4 eV for Fe and +0.2 to +0.9 eV for Co (at most 0.3%), and no other element was tested. A distance between such a line and another element's has that error too, and shifts between like compounds should be surer. On the molecules by which we chose the PAW files, r²SCAN's shifts differed on average from those of all-electron PySCF, whose whole core relaxes, by 0.04 eV for In (2%; 3 molecules; 0.08 eV in the final-state part alone), 0.04 eV for N (1%; 8 molecules; 0.02 eV in the final-state part alone), 0.05 eV for C (1%; 10 molecules; 0.03 eV in the final-state part alone) and 0.18 eV for Si (7%; 6 molecules; 0.11 eV in the final-state part alone). In tests on a few insulators and semiconductors, a line moved by 0.03 eV on average and 0.16 at most with the holes twice as far apart, at the same coverage (21 holes, in PBEsol); by 0.03 eV on average and 0.10 at most with a thicker slab (9 holes, in PBEsol); by 0.01 eV on average and 0.08 at most with a finer k-mesh (15 holes, in PBEsol); by 0.03 eV on average and 0.13 at most with a cutoff of 600 eV and exact projectors (9 holes, in r²SCAN). Between our thin slabs of one compound, the distance of the substrate's own lines from each other varies by up to about 0.4 eV (0.7 in SrTiO₃). No shift of a surface species from a free molecule was checked against measurements, and such a one also has the error of the face's vacuum level. The lines are for this coverage, and include the field of the species in the other cells. In three PBEsol tests outside metals, a quarter of the coverage moved a line by 0.14 to 0.37 eV, or 14 to 27% of the species' change to the vacuum level. A line also depends on its structure: bonds 0.02 Å shorter moved one molecule's Hf 4f by 0.22 eV.", "substrate": {"about": "Its own lines are of a hole on one atom near the clean slab's middle, which is only 4 Å under its outermost atoms, moved by their initial-state shifts to the mean of that element's atoms there.", "binding_energy_eV": {"Si 2p3/2": {"r²SCAN": 104.67, "HSE06": 104.68, "PBEsol": 104.55}, "N 1s": {"r²SCAN": 400.42, "HSE06": 400.44, "PBEsol": 400.55}}, "standard_deviation_of_those_atoms'_levels_in_r²SCAN_eV": {"Si": 0.05, "N": 0.1}, "electronic_permittivity_in_the_slab's_middle_in_r²SCAN": 4.1, "change_of_the_vacuum_level_from_the_clean_face's_in_r²SCAN_eV": 0.23}, "lines": [{"line": "In 3d5/2", "atom": "In1", "which_is": "In in CH5InN, bonded to N and C, and to 3 N of the surface", "atoms_like_it_with_itself": 1, "bond_lengths_ang": {"N": [2.12], "C": [2.19], "surface N": [2.12, 2.42, 2.46]}, "height_over_the_clean_face's_outermost_heavy_atom_ang": 0.5, "binding_energy_eV": {"r²SCAN": 448.01, "HSE06": 448.01, "PBEsol": 447.95}, "shifts": [{"from": "free InMe3's In bonded to 3 C", "eV": {"r²SCAN": -2.49, "HSE06": -2.48, "PBEsol": -2.55}, "initial-state_part_in_r²SCAN_eV": -1.21, "final-state_part_in_r²SCAN_eV": -1.28}], "in_r²SCAN": {"bader_charge_without_and_with_the_hole_e": [1.57, 1.95], "species'_gain_of_bader_electrons_with_the_hole": 0.35, "correction_for_the_hole's_images_already_included_eV": 2.15}}, {"line": "N 1s", "atom": "N2", "which_is": "N in CH5InN, bonded to 2 H and In", "atoms_like_it_with_itself": 1, "bond_lengths_ang": {"H": [1.02, 1.02], "In": [2.12]}, "hydrogen_bonds": ["accepted from N, 2.36 Å from the H", "accepted from N, 1.84 Å from the H"], "height_over_the_clean_face's_outermost_heavy_atom_ang": 1.1, "binding_energy_eV": {"r²SCAN": 401.63, "HSE06": 401.65, "PBEsol": 401.73}, "shifts": [{"from": "the substrate's own line", "eV": {"r²SCAN": 1.21, "HSE06": 1.21, "PBEsol": 1.17}, "initial-state_part_in_r²SCAN_eV": 0.55, "final-state_part_in_r²SCAN_eV": 0.66}, {"from": "free NH3's N bonded to 3 H", "eV": {"r²SCAN": -3.89, "HSE06": -3.87, "PBEsol": -3.79}, "initial-state_part_in_r²SCAN_eV": -1.17, "final-state_part_in_r²SCAN_eV": -2.72}], "in_r²SCAN": {"bader_charge_without_and_with_the_hole_e": [-1.32, -1.2], "species'_gain_of_bader_electrons_with_the_hole": 0.22, "correction_for_the_hole's_images_already_included_eV": 2.24}}, {"line": "C 1s", "atom": "C3", "which_is": "C in CH5InN, bonded to 3 H and In", "atoms_like_it_with_itself": 1, "bond_lengths_ang": {"H": [1.09, 1.09, 1.09], "In": [2.19]}, "height_over_the_clean_face's_outermost_heavy_atom_ang": 2.3, "binding_energy_eV": {"r²SCAN": 287.74, "HSE06": 287.78, "PBEsol": 287.84}, "shifts": [{"from": "free InMe3's C bonded to 3 H and In", "eV": {"r²SCAN": -1.61, "HSE06": -1.61, "PBEsol": -1.63}, "initial-state_part_in_r²SCAN_eV": -0.6, "final-state_part_in_r²SCAN_eV": -1.01}], "in_r²SCAN": {"bader_charge_without_and_with_the_hole_e": [-0.35, -1.19], "species'_gain_of_bader_electrons_with_the_hole": 0.21, "correction_for_the_hole's_images_already_included_eV": 2.38}}, {"line": "N 1s", "atom": "N4", "which_is": "surface N bonded to 2 H and Si, and to In of the species", "atoms_like_it_with_itself": 2, "bond_lengths_ang": {"H": [1.02, 1.02], "Si": [1.77], "species In": [2.42]}, "hydrogen_bonds": ["donated to N, 2.15 Å from the H"], "height_over_the_clean_face's_outermost_heavy_atom_ang": 0.0, "binding_energy_eV": {"r²SCAN": 402.73, "HSE06": 402.75, "PBEsol": 402.7}, "shifts": [{"from": "the substrate's own line", "eV": {"r²SCAN": 2.31, "HSE06": 2.31, "PBEsol": 2.15}, "initial-state_part_in_r²SCAN_eV": 1.59, "final-state_part_in_r²SCAN_eV": 0.72}], "in_r²SCAN": {"bader_charge_without_and_with_the_hole_e": [-1.59, -1.42], "range_of_the_like_atoms'_initial-state_shifts_from_this_one_eV": [0.0, 0.17], "correction_for_the_hole's_images_already_included_eV": 2.08}}, {"line": "N 1s", "atom": "N5", "which_is": "surface N bonded to 2 Si, and to In of the species", "atoms_like_it_with_itself": 1, "bond_lengths_ang": {"Si": [1.69, 1.69], "species In": [2.12]}, "height_over_the_clean_face's_outermost_heavy_atom_ang": -1.5, "binding_energy_eV": {"r²SCAN": 399.81, "HSE06": 399.85, "PBEsol": 400.01}, "shifts": [{"from": "the substrate's own line", "eV": {"r²SCAN": -0.61, "HSE06": -0.58, "PBEsol": -0.55}, "initial-state_part_in_r²SCAN_eV": -0.43, "final-state_part_in_r²SCAN_eV": -0.18}], "in_r²SCAN": {"bader_charge_without_and_with_the_hole_e": [-2.13, -1.63], "correction_for_the_hole's_images_already_included_eV": 1.98}}], "agreement_of_the_functionals": {"shifts_whose_sign_they_agree_on": 6, "shifts_whose_sign_they_disagree_on": 0, "their_mean_span": "0.08 eV, or 4% of the shifts' mean size"}, "clean_face's_top_atoms'_binding_energies_in_r²SCAN_eV": ["N bonded to 2 H and Si, 0.0 Å deep: 402.16", "N bonded to H and 2 Si, 1.5 Å deep: 400.95", "N bonded to 3 Si, 1.2 Å deep: 400.59", "N bonded to 3 Si, 2.9 Å deep: 400.64"], "structure": {"about": "In Å, with z along the outward normal. The atoms with lines are numbered, and the rest of the species and the slab's nearest atoms follow.", "cell_ang": [[13.158, 0.0, 0.0], [-6.579, 11.395, 0.0], [0.0, 0.0, 22.0]], "atoms": ["In1 0.00 0.00 0.00", "N2 -0.12 -2.03 0.61", "C3 0.04 1.22 1.82", "N4 -2.38 -0.18 -0.43", "N5 0.17 0.88 -1.92", "H 0.85 1.96 1.82", "H -0.90 1.76 1.98", "H 0.18 0.55 2.68", "H -0.88 -2.07 1.28", "H 0.70 -2.25 1.18", "H -2.82 0.27 0.36", "H -2.67 -1.16 -0.45", "Si 0.66 0.02 -3.29", "Si -0.48 2.44 -1.90", "Si -2.85 0.66 -1.92", "H -0.13 -3.76 0.01", "H -0.52 3.13 0.33", "H -1.47 -2.63 -1.23", "N 2.43 -0.13 -0.36", "H 1.52 -2.69 -1.13", "H 2.50 0.83 -0.04", "N -2.20 2.23 -1.73", "N 0.00 3.24 -3.37", "H 0.89 3.63 -0.39", "N -0.01 -1.59 -3.24", "H 2.90 -0.70 0.33", "N 2.39 -0.18 -3.33", "N 0.13 -4.69 -0.35", "N -4.55 0.83 -1.96", "N 0.22 0.82 -4.79", "N -2.20 -2.65 -1.94", "N -2.44 -0.21 -3.34", "N -0.08 3.43 -0.53", "H 1.14 -4.75 -0.31"]}, "run_times": ["the ground state of a slab in VASP, in PBEsol and then r²SCAN and then HSE06, with its answer to a field (166 atoms): 1,718 s on 16 vCPUs (AMD EPYC).", "a core hole of a slab in VASP, in PBEsol and then r²SCAN and then HSE06, 5 runs (166 atoms): 607 to 1,281 s each on 16 vCPUs (AMD EPYC, Intel Xeon)."]}